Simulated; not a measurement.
{"series": "AlN with n La on cation sites, in a cell of 48 formula units, stress-free", "what_changes": "the number n", "about": "These values are gathered from the members' own records, and the series may have further members that aren't given here. A pair of members is compared in the methods that have both. The methods disagree on it if two put it in opposite orders, each by more than any stated margin, and it's otherwise too close to tell if one is within that margin. Signs are counted likewise. A percentage is null where the mean size is within the margin. Agreement between methods doesn't show that they're right.", "quantities": [{"quantity": "the rock salt phase's energy over the wurtzite phase's, in meV per formula unit", "methods_and_checks": ["DFT, from structures that the learned potential PET-MAD proposed. Each semilocal functional has its own relaxations, and any other method is a single point on those of r²SCAN+rVV10. Rock salt's cations are always quasi-random. The nearest checks against measurements follow, for r²SCAN+rVV10. The dopant's share past which rock salt is lower than wurtzite, against where it first appears in films: 33% off on 4 values (mark 25%). This missed our marks. It's 49% against 35 to 40% in AlScN, 37% against 58% in ZnMgO, and 19% against 30% in AlCrN."], "members": [{"member": "n = 0 (Al48N48)", "r²SCAN+rVV10": 300.9, "r²SCAN": 342.2, "PBEsol": 208.7, "LDA": 194.0, "HSE06": 290.4, "RPA@r²SCAN": 313.4}, {"member": "n = 2 (Al46La2N48)", "r²SCAN+rVV10": 429.6, "r²SCAN": 469.9, "PBEsol": 318.5, "LDA": 313.5, "HSE06": 417.7}, {"member": "n = 4 (Al44La4N48)", "r²SCAN+rVV10": 436.3, "r²SCAN": 471.4, "PBEsol": 334.2, "LDA": 329.8, "HSE06": 430.7}, {"member": "n = 8 (Al40La8N48)", "note": "No value, as the rock salt phase distorted past our own limit of 0.40 Å rms."}, {"member": "n = 12 (Al36La12N48)", "note": "No value, as the rock salt phase distorted past our own limit of 0.40 Å rms."}, {"member": "n = 16 (Al32La16N48)", "note": "No value, as the rock salt phase distorted past our own limit of 0.40 Å rms."}, {"member": "n = 20 (Al28La20N48)", "note": "No value, as the wurtzite phase stayed polar, but distorted past our own limit of 0.40 Å rms."}, {"member": "n = 24 (Al24La24N48)", "note": "No value, as the wurtzite phase stayed polar, but distorted past our own limit of 0.40 Å rms."}], "agreement": {"margin": 2.0, "all methods": {"on_each_member's_sign": {"agree": 3, "disagree": 0}, "on_each_pair's_order": {"agree": 2, "disagree": 0, "too_close_to_tell": 1}}, "r²SCAN against r²SCAN+rVV10": {"on_each_member's_sign": {"agree": 3, "disagree": 0}, "on_each_pair's_order": {"agree": 2, "disagree": 0, "too_close_to_tell": 1}, "mean_difference": 38.9, "mean_absolute_difference_as_percent_of_the_mean_size": 10.0, "mean_absolute_difference_in_changes_between_members_as_percent_of_their_mean_size": 4.6}, "PBEsol against r²SCAN+rVV10": {"on_each_member's_sign": {"agree": 3, "disagree": 0}, "on_each_pair's_order": {"agree": 3, "disagree": 0}, "mean_difference": -102.0, "mean_absolute_difference_as_percent_of_the_mean_size": 26.2, "mean_absolute_difference_in_changes_between_members_as_percent_of_their_mean_size": 14.0}, "LDA against r²SCAN+rVV10": {"on_each_member's_sign": {"agree": 3, "disagree": 0}, "on_each_pair's_order": {"agree": 3, "disagree": 0}, "mean_difference": -110.0, "mean_absolute_difference_as_percent_of_the_mean_size": 28.2, "mean_absolute_difference_in_changes_between_members_as_percent_of_their_mean_size": 7.1}, "HSE06 against r²SCAN+rVV10": {"on_each_member's_sign": {"agree": 3, "disagree": 0}, "on_each_pair's_order": {"agree": 3, "disagree": 0}, "mean_difference": -9.33, "mean_absolute_difference_as_percent_of_the_mean_size": 2.4, "mean_absolute_difference_in_changes_between_members_as_percent_of_their_mean_size": 4.7}}}, {"quantity": "the wurtzite phase's gap, in eV", "methods_and_checks": ["DFT, from structures that the learned potential PET-MAD proposed. Each semilocal functional has its own relaxations, and any other method is a single point on those of r²SCAN+rVV10. The gap counts a defect's level. The nearest checks against measurements follow. The HSE06 gap, against AlScN, AlBN, AlYN and ZnMgO films: 12% off on 13 values (mark 10%); the changes are 39% off; 7 of 8 go the right way. This missed our marks."], "members": [{"member": "n = 0 (Al48N48)", "r²SCAN+rVV10": 4.89, "r²SCAN": 4.9, "PBEsol": 4.11, "LDA": 4.42, "HSE06": 5.63, "G₀W₀@r²SCAN": 6.42}, {"member": "n = 2 (Al46La2N48)", "r²SCAN+rVV10": 3.96, "r²SCAN": 3.98, "PBEsol": 3.27, "LDA": 3.46, "HSE06": 4.79}, {"member": "n = 4 (Al44La4N48)", "r²SCAN+rVV10": 3.4, "r²SCAN": 3.42, "PBEsol": 2.77, "LDA": 2.91, "HSE06": 4.23}, {"member": "n = 8 (Al40La8N48)", "r²SCAN+rVV10": 2.82, "r²SCAN": 2.84, "PBEsol": 2.26, "LDA": 2.36, "HSE06": 3.62}, {"member": "n = 12 (Al36La12N48)", "r²SCAN+rVV10": 2.32, "r²SCAN": 2.36, "PBEsol": 1.88, "LDA": 1.91, "HSE06": 3.1}, {"member": "n = 16 (Al32La16N48)", "r²SCAN+rVV10": 2.14, "r²SCAN": 2.17, "PBEsol": 1.72, "LDA": 1.75, "HSE06": 2.9}, {"member": "n = 20 (Al28La20N48)", "note": "No value, as the wurtzite phase stayed polar, but distorted past our own limit of 0.40 Å rms."}, {"member": "n = 24 (Al24La24N48)", "note": "No value, as the wurtzite phase stayed polar, but distorted past our own limit of 0.40 Å rms."}], "agreement": {"margin": 0.03, "all methods": {"on_each_member's_sign": {"agree": 6, "disagree": 0}, "on_each_pair's_order": {"agree": 15, "disagree": 0}}, "r²SCAN against r²SCAN+rVV10": {"on_each_member's_sign": {"agree": 6, "disagree": 0}, "on_each_pair's_order": {"agree": 15, "disagree": 0}, "mean_difference": 0.0233, "mean_absolute_difference_as_percent_of_the_mean_size": 0.7, "mean_absolute_difference_in_changes_between_members_as_percent_of_their_mean_size": 0.9}, "PBEsol against r²SCAN+rVV10": {"on_each_member's_sign": {"agree": 6, "disagree": 0}, "on_each_pair's_order": {"agree": 15, "disagree": 0}, "mean_difference": -0.587, "mean_absolute_difference_as_percent_of_the_mean_size": 18.0, "mean_absolute_difference_in_changes_between_members_as_percent_of_their_mean_size": 13.6}, "LDA against r²SCAN+rVV10": {"on_each_member's_sign": {"agree": 6, "disagree": 0}, "on_each_pair's_order": {"agree": 15, "disagree": 0}, "mean_difference": -0.453, "mean_absolute_difference_as_percent_of_the_mean_size": 13.9, "mean_absolute_difference_in_changes_between_members_as_percent_of_their_mean_size": 4.2}, "HSE06 against r²SCAN+rVV10": {"on_each_member's_sign": {"agree": 6, "disagree": 0}, "on_each_pair's_order": {"agree": 15, "disagree": 0}, "mean_difference": 0.79, "mean_absolute_difference_as_percent_of_the_mean_size": 24.3, "mean_absolute_difference_in_changes_between_members_as_percent_of_their_mean_size": 3.5}}}, {"quantity": "the barrier to uniform reversal by the layered hexagonal structure, in meV per formula unit", "methods_and_checks": ["DFT, from structures that the learned potential PET-MAD proposed. Each semilocal functional has its own relaxations, and any other method is a single point on those of r²SCAN+rVV10. A barrier is its top over the starting state, so it leaves out the larger climb from any lower structure on the way. Barriers have no measured values. The nearest checks against measurements follow, for r²SCAN+rVV10. The steepest slope of a uniform reversal's energy against its polarisation, in stress-free cells, against alloy films' coercive fields: 4.0 times as large on 9 values (mark 50%). This missed our marks. In clamped AlScN it's 6 times. Films switch by nuclei and moving walls. That slope's relative changes, against those of coercive fields: the changes are 39% off; 12 of 14 go the right way. This met our marks."], "members": [{"member": "n = 0 (Al48N48)", "r²SCAN+rVV10": 226.2, "r²SCAN": 234.8, "PBEsol": 194.5, "LDA": 194.1, "HSE06": 223.6, "RPA@r²SCAN": 243.0}, {"member": "n = 2 (Al46La2N48)", "r²SCAN+rVV10": 268.0, "r²SCAN": 276.7, "PBEsol": 224.5, "LDA": 225.8, "HSE06": 262.3}, {"member": "n = 4 (Al44La4N48)", "r²SCAN+rVV10": 274.6, "r²SCAN": 282.6, "PBEsol": 227.6, "LDA": 230.0, "HSE06": 268.7}, {"member": "n = 8 (Al40La8N48)", "r²SCAN+rVV10": 332.1, "r²SCAN": 337.3, "PBEsol": 277.6, "LDA": 284.0, "HSE06": 324.7}, {"member": "n = 12 (Al36La12N48)", "r²SCAN+rVV10": 319.3, "r²SCAN": 319.7, "PBEsol": 267.0, "LDA": 272.8, "HSE06": 315.8}, {"member": "n = 16 (Al32La16N48)", "note": "No value, as the reversed state had 1 of its 24 columns turn back."}, {"member": "n = 20 (Al28La20N48)", "note": "No value, as the wurtzite phase stayed polar, but distorted past our own limit of 0.40 Å rms."}, {"member": "n = 24 (Al24La24N48)", "note": "No value, as the wurtzite phase stayed polar, but distorted past our own limit of 0.40 Å rms."}], "agreement": {"margin": 2.0, "all methods": {"on_each_member's_sign": {"agree": 5, "disagree": 0}, "on_each_pair's_order": {"agree": 10, "disagree": 0}}, "r²SCAN against r²SCAN+rVV10": {"on_each_member's_sign": {"agree": 5, "disagree": 0}, "on_each_pair's_order": {"agree": 10, "disagree": 0}, "mean_difference": 6.18, "mean_absolute_difference_as_percent_of_the_mean_size": 2.2, "mean_absolute_difference_in_changes_between_members_as_percent_of_their_mean_size": 7.6}, "PBEsol against r²SCAN+rVV10": {"on_each_member's_sign": {"agree": 5, "disagree": 0}, "on_each_pair's_order": {"agree": 10, "disagree": 0}, "mean_difference": -45.8, "mean_absolute_difference_as_percent_of_the_mean_size": 16.1, "mean_absolute_difference_in_changes_between_members_as_percent_of_their_mean_size": 20.7}, "LDA against r²SCAN+rVV10": {"on_each_member's_sign": {"agree": 5, "disagree": 0}, "on_each_pair's_order": {"agree": 10, "disagree": 0}, "mean_difference": -42.7, "mean_absolute_difference_as_percent_of_the_mean_size": 15.0, "mean_absolute_difference_in_changes_between_members_as_percent_of_their_mean_size": 13.8}, "HSE06 against r²SCAN+rVV10": {"on_each_member's_sign": {"agree": 5, "disagree": 0}, "on_each_pair's_order": {"agree": 10, "disagree": 0}, "mean_difference": -5.02, "mean_absolute_difference_as_percent_of_the_mean_size": 1.8, "mean_absolute_difference_in_changes_between_members_as_percent_of_their_mean_size": 4.6}}}, {"quantity": "the barrier on the lowest free path found, in meV per formula unit", "methods_and_checks": ["DFT, from structures that the learned potential PET-MAD proposed. Each semilocal functional has its own relaxations, and any other method is a single point on those of r²SCAN+rVV10. A barrier is its top over the starting state, so it leaves out the larger climb from any lower structure on the way. On a free path the rows of atoms needn't reverse in step, so its barrier depends on the cell's size. The main method is r²SCAN+rVV10. The other methods have only the saddle that is highest in the main one. Barriers have no measured values. The nearest checks against measurements follow, for r²SCAN+rVV10. The steepest slope of a uniform reversal's energy against its polarisation, in stress-free cells, against alloy films' coercive fields: 4.0 times as large on 9 values (mark 50%). This missed our marks. In clamped AlScN it's 6 times. Films switch by nuclei and moving walls. That slope's relative changes, against those of coercive fields: the changes are 39% off; 12 of 14 go the right way. This met our marks."], "members": [{"member": "n = 0 (Al48N48)", "r²SCAN+rVV10": 95.0, "r²SCAN": 91.4, "PBEsol": 92.5, "LDA": 96.0, "HSE06": 92.0}, {"member": "n = 2 (Al46La2N48)", "r²SCAN+rVV10": 80.0, "r²SCAN": 75.4, "PBEsol": 79.4, "LDA": 83.1, "HSE06": 75.8}, {"member": "n = 4 (Al44La4N48)", "r²SCAN+rVV10": 55.9, "r²SCAN": 51.1, "PBEsol": 58.1, "LDA": 60.8, "HSE06": 52.2}, {"member": "n = 8 (Al40La8N48)", "r²SCAN+rVV10": 44.1, "r²SCAN": 40.4, "PBEsol": 44.5, "LDA": 46.3, "HSE06": 40.1}, {"member": "n = 12 (Al36La12N48)", "r²SCAN+rVV10": 51.6, "r²SCAN": 48.7, "PBEsol": 47.3, "LDA": 50.2, "HSE06": 46.6}, {"member": "n = 16 (Al32La16N48)", "note": "No value, for a reason that its own record gives."}, {"member": "n = 20 (Al28La20N48)", "note": "No value, as the wurtzite phase stayed polar, but distorted past our own limit of 0.40 Å rms."}, {"member": "n = 24 (Al24La24N48)", "note": "No value, as the wurtzite phase stayed polar, but distorted past our own limit of 0.40 Å rms."}], "agreement": {"margin": 2.0, "all methods": {"on_each_member's_sign": {"agree": 5, "disagree": 0}, "on_each_pair's_order": {"agree": 10, "disagree": 0}}, "r²SCAN against r²SCAN+rVV10": {"on_each_member's_sign": {"agree": 5, "disagree": 0}, "on_each_pair's_order": {"agree": 10, "disagree": 0}, "mean_difference": -3.92, "mean_absolute_difference_as_percent_of_the_mean_size": 6.0, "mean_absolute_difference_in_changes_between_members_as_percent_of_their_mean_size": 3.7}, "PBEsol against r²SCAN+rVV10": {"on_each_member's_sign": {"agree": 5, "disagree": 0}, "on_each_pair's_order": {"agree": 10, "disagree": 0}, "mean_difference": -0.96, "mean_absolute_difference_as_percent_of_the_mean_size": 3.1, "mean_absolute_difference_in_changes_between_members_as_percent_of_their_mean_size": 12.2}, "LDA against r²SCAN+rVV10": {"on_each_member's_sign": {"agree": 5, "disagree": 0}, "on_each_pair's_order": {"agree": 10, "disagree": 0}, "mean_difference": 1.96, "mean_absolute_difference_as_percent_of_the_mean_size": 3.9, "mean_absolute_difference_in_changes_between_members_as_percent_of_their_mean_size": 11.3}, "HSE06 against r²SCAN+rVV10": {"on_each_member's_sign": {"agree": 5, "disagree": 0}, "on_each_pair's_order": {"agree": 10, "disagree": 0}, "mean_difference": -3.98, "mean_absolute_difference_as_percent_of_the_mean_size": 6.1, "mean_absolute_difference_in_changes_between_members_as_percent_of_their_mean_size": 3.5}}}, {"quantity": "the polarisation that reverses by the layered hexagonal structure, in μC/cm²", "methods_and_checks": ["DFT, from structures that the learned potential PET-MAD proposed. Each semilocal functional has its own relaxations, and any other method is a single point on those of r²SCAN+rVV10. The nearest checks against measurements follow, for r²SCAN+rVV10. The polarisation, against the remanent one of AlScN, AlBN, AlYN, AlGdN, GaScN and ZnMgO films: 7% off on 15 values (mark 10%); the changes are 37% off; 6 of 6 go the right way. This met our marks."], "members": [{"member": "n = 0 (Al48N48)", "r²SCAN+rVV10": 135.0, "r²SCAN": 134.7, "PBEsol": 133.8, "LDA": 136.0}, {"member": "n = 2 (Al46La2N48)", "r²SCAN+rVV10": 131.6, "r²SCAN": 131.4, "PBEsol": 130.5, "LDA": 132.6}, {"member": "n = 4 (Al44La4N48)", "r²SCAN+rVV10": 127.3, "r²SCAN": 127.0, "PBEsol": 126.1, "LDA": 128.2}, {"member": "n = 8 (Al40La8N48)", "r²SCAN+rVV10": 122.3, "r²SCAN": 121.9, "PBEsol": 121.1, "LDA": 123.1}, {"member": "n = 12 (Al36La12N48)", "r²SCAN+rVV10": 115.7, "r²SCAN": 115.2, "PBEsol": 114.7, "LDA": 116.7}, {"member": "n = 16 (Al32La16N48)", "note": "No value, as the reversed state had 1 of its 24 columns turn back."}, {"member": "n = 20 (Al28La20N48)", "note": "No value, as the wurtzite phase stayed polar, but distorted past our own limit of 0.40 Å rms."}, {"member": "n = 24 (Al24La24N48)", "note": "No value, as the wurtzite phase stayed polar, but distorted past our own limit of 0.40 Å rms."}], "agreement": {"margin": 0.3, "all methods": {"on_each_member's_sign": {"agree": 5, "disagree": 0}, "on_each_pair's_order": {"agree": 10, "disagree": 0}}, "r²SCAN against r²SCAN+rVV10": {"on_each_member's_sign": {"agree": 5, "disagree": 0}, "on_each_pair's_order": {"agree": 10, "disagree": 0}, "mean_difference": -0.34, "mean_absolute_difference_as_percent_of_the_mean_size": 0.3, "mean_absolute_difference_in_changes_between_members_as_percent_of_their_mean_size": 1.5}, "PBEsol against r²SCAN+rVV10": {"on_each_member's_sign": {"agree": 5, "disagree": 0}, "on_each_pair's_order": {"agree": 10, "disagree": 0}, "mean_difference": -1.14, "mean_absolute_difference_as_percent_of_the_mean_size": 0.9, "mean_absolute_difference_in_changes_between_members_as_percent_of_their_mean_size": 1.0}, "LDA against r²SCAN+rVV10": {"on_each_member's_sign": {"agree": 5, "disagree": 0}, "on_each_pair's_order": {"agree": 10, "disagree": 0}, "mean_difference": 0.94, "mean_absolute_difference_as_percent_of_the_mean_size": 0.7, "mean_absolute_difference_in_changes_between_members_as_percent_of_their_mean_size": 1.0}}}]}